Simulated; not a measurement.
{"formula": "Ca11Al14O32", "space_group": "C2", "property": "point defect", "of": {"defect": "Mg on Al's site", "site": ["Al", "2a", 0, 0.7359, 0]}, "method": {"name": "r²SCAN supercell at one k-point, searched from several starting structures in PBEsol, corrected for its size, and set against HSE06's band edges", "program": "VASP 6.6.1, with our DFT code for the band edges and the permittivity, and pydefect 0.10.1 for the correction", "known_error": "Twenty-four acceptors' levels were 0.26 eV from measured ones on average, and mostly too deep; formation energies were 0.5 eV off for Schottky and Frenkel pairs, nearly all in halides, and a like calculation of neutral oxygen vacancies was 0.8 eV off."}, "notes": ["Only the nearest neighbours are listed, so longer bonds may be left out.", "The remaining notes are on the crystal's structure and ground state.", "The gap in r²SCAN is typically 20 to 30% too narrow, by our tests."], "caution": "Some of these results are doubtful; see the notes after them.", "structure": {"cell": {"a": 16.972, "b": 11.986, "c": 11.945, "beta": 134.74}, "sites": [["Ca", "2a", 0, 0, 0], ["Ca", "2a", 0, 0.4742, 0], ["Ca", "2b", 0, 0.7275, 0.5], ["Ca", "4c", 0.1124, 0.8637, 0.8609], ["Ca", "4c", 0.1338, 0.3558, 0.3882], ["Ca", "4c", 0.2477, 0.1111, 0.6321], ["Ca", "4c", 0.2499, 0.6098, 0.8871], ["Al", "2a", 0, 0.7359, 0], ["Al", "2b", 0, 0.9886, 0.5], ["Al", "4c", 0.017, 0.5936, 0.2498], ["Al", "4c", 0.0176, 0.1269, 0.2868], ["Al", "4c", 0.1255, 0.3592, 0.8735], ["Al", "4c", 0.2263, 0.8772, 0.2124], ["Al", "4c", 0.2325, 0.8434, 0.7496], ["Al", "4c", 0.2492, 0.6098, 0.6251], ["O", "4c", 0.0325, 0.2602, 0.7382], ["O", "4c", 0.0434, 0.4652, 0.8492], ["O", "4c", 0.0556, 0.6449, 0.1548], ["O", "4c", 0.0622, 0.0582, 0.4525], ["O", "4c", 0.0644, 0.6787, 0.748], ["O", "4c", 0.0683, 0.0458, 0.8844], ["O", "4c", 0.0948, 0.8274, 0.034], ["O", "4c", 0.1008, 0.8968, 0.6555], ["O", "4c", 0.1475, 0.5534, 0.436], ["O", "4c", 0.1497, 0.1633, 0.3613], ["O", "4c", 0.1805, 0.4235, 0.2456], ["O", "4c", 0.1918, 0.0145, 0.2232], ["O", "4c", 0.1926, 0.7106, 0.6571], ["O", "4c", 0.2148, 0.4128, 0.8607], ["O", "4c", 0.2174, 0.3052, 0.0659], ["O", "4c", 0.2189, 0.2957, 0.6302]], "relaxed_in": "r²SCAN", "starting_structure": "a calculated one from the Materials Project"}, "values": {"stable_charges": null, "transition_levels": null, "formation_energy_with_fermi_level_at_valence_band_top_eV": null, "formation_energy_with_fermi_level_in_mid_gap_eV": null}, "ground_state": {"method": "r²SCAN", "program": "our DFT code", "energy_above_hull_meV_per_atom": 14, "magnetic_order": "none"}, "notes_on_the_results": {"notes": ["Charges from +1 to −1 were calculated, in a supercell of 57 atoms whose images lie 10.4 Å apart. There, at one mean-value k-point, away from Γ, VASP relaxed nine defect structures with PBEsol, and then, with r²SCAN, the best at each charge that the defect held. A relaxation stops, often at its first step in the second functional, once it is predicted to gain under 4 meV more in the first or 8 meV in the second, and that gain is counted. One that runs out of steps may have up to 50 meV left. The size correction (after Kumagai and Oba) uses a static permittivity of 5.8 to 6.3 by axis. Of three sites it is on the one that is lowest at a charge of −1, by 0.23 and 0.26 eV in PBEsol. Its other charges were started only there, and on another site its levels may differ. Of the eight sites that Al has, only three were calculated.", "The band edges are HSE06's, by our DFT code, 4.9 eV apart. Aligned by the mean electrostatic potential, HSE06's valence-band top lies 0.75 eV below r²SCAN's, and its conduction-band bottom 0.33 eV above r²SCAN's, whose gap is 3.82 eV with the supercell's settings. Unless it is said below, a deep level stays put while those edges move, so its depth changes by that edge's shift.", "The defect's levels aren't settled, since at a charge of 0 a run didn't finish or didn't settle.", "The study goes on without counting those runs of the defect, so none of the numbers below is settled. As the Fermi level rises through the gap, the defect's charge goes from 0 to −1. (0/−1) lies 1.99 eV above the valence-band top and 2.91 eV below the conduction-band bottom: its hole traps itself on a single O (one with 1 Al and 2 Ca neighbours). That comes from the closed shell's own orbital, counted from the band edge, which avoids the self-interaction that spreads such a carrier. This level moves with that edge, so HSE06's shift is no part of its depth. A missing state could only deepen the acceptor level.", "At a charge of −1, it has 4 O at 1.87 Å, where Al had 4 O at 1.74 Å. At a charge of 0 the defect has the trapped hole. 88% of its orbital is on one O. The O's bond to Al, of 1.71 Å, lengthens by 0.07 Å, and its 2 bonds to Ca, of 2.26 to 2.29 Å, lengthen by between 0.17 and 0.25 Å.", "Formation energy, not settled: 1.40 eV with the Fermi level in mid-gap (1.86 eV at the valence-band top and −1.05 eV at the conduction-band bottom), under the conditions of growth that favour the defect most, with chemical potentials, counted from the elements at 0 K, of −4.88 eV for Mg and −6.75 eV for Al, in equilibrium with O₂ gas at 1000 K and 1 bar, solid Ca₅Al₆O₁₄ from the Materials Project and solid MgAl₂O₄ from the Materials Project. Where the energy is below zero, the defect would form until it had moved the Fermi level. These energies put the crystal 14 meV per atom above its competing phases of other formulas, which is within the functional's error, so it is taken as level with them, which narrows the chemical potentials' range or fixes them.", "At a charge of 0 the defect can capture an electron from the conduction-band bottom, which frees 2.91 eV. Its luminescence isn't settled, since its levels aren't, so these numbers are only for information. The atoms then move, by 2.2 amu^½ Å in mass-weighted distance, and give 1.20 eV to phonons, so the emission peaks at 1.71 eV. Of that relaxation, 0.46 eV is the correction for the cell's size, mostly for the ions' polarisation beyond it. The motion and its forces are only those within the cell. By the forces that set off that motion, the phonons' mean energy is 60 meV, and so the Huang–Rhys factor is 20. That makes the band 0.63 eV wide at half its height in the cold, and 0.70 eV at 300 K. The two states' parabolas cross 0.61 eV up, which is the classical barrier to capture without light. Any error in HSE06's gap passes into these energies."]}, "run_times": {"this_property": ["Our DFT code, r²SCAN single point (57 atoms, 16 k-points): 16 s on 16 vCPUs (AMD EPYC).", "Our DFT code, HSE06 single point (57 atoms, 2×2×2 k-mesh): 3.5 min on 32 vCPUs (AMD EPYC).", "Our DFT code, r²SCAN single point with band energies (57 atoms, 3×3×3 k-mesh, bands at 4 k-points): 28 s on 16 vCPUs (AMD EPYC).", "Our DFT code, r²SCAN DFPT Γ-point phonons, permittivity and Born charges with their ground state (57 atoms, 16 k-points, further k-points of its own for the field's response): 6.4 min on 16 vCPUs (AMD EPYC).", "pydefect, finite-size charge corrections, 14 runs: 2 to 3 s each on 4 vCPUs, summing to 29 s.", "Its runs, timed or not, include those on the perfect crystal, and any on an element, but not those behind its hull of competing phases."]}}